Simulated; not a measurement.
{"formula": "MgPdCuSi", "space_group": "F-43m", "property": "optical response and colour of a metal", "method": {"name": "r²SCAN", "program": "dft", "known_error": "In our tests on 21 metals, its reflectance near 633 nm missed the measured one by 4 percentage points in the median, but by 19 to 28 in copper, TiN and AuAl₂, and in an earlier test by 38 in VN."}, "notes": ["The spectrum is that of independent particles, without local fields or spin–orbit coupling. The free electrons' damping isn't calculated, but taken as 0.1 eV. The transitions between bands are smeared by 0.1 eV, and their lifetimes, which would smooth peaks and dips, are left out.", "A reflectance is a flat surface's at normal incidence, and the colour is that of its mirror reflection in daylight. They and ε are means over polarisations. The film is free-standing and has that mean ε, and the sunlight is AM1.5G. The sphere is far smaller than the wavelength, and a value for a range is a mean over photon energy. The dip is the lowest clear local minimum from 390 to 750 nm, and its place is only rough.", "r²SCAN puts the filled d bands of Cu too high, so any transitions from them begin too low, in a true metal by some tenths of an eV.", "The lowest plasmon is taken as the first energy at which ε₁ rises through zero with an ε₂ under 2, or under 5 if that zero is sharp. The strongest peak of energy loss can lie far higher."], "values": {"unscreened_plasma_energy_of_free_electrons_eV": 7.05, "lowest_plasmon_eV": 1.73, "interband_onset_eV": null, "width_of_clear_window_above_plasmon_eV": 0.0, "reflectance_percent": {"450 nm": 49, "550 nm": 44, "633 nm": 31, "650 nm": 27}, "permittivity_at_633_nm": {"ε1": 7.7, "ε2": 7.3}, "dip_in_reflectance": {"wavelength_nm": 700, "reflectance_percent": 16}, "interband_ε2": {"0.5 eV": 32, "0.75 eV": 5.8, "1 eV": 1.6, "1.25 eV": 0.77, "1.5 eV": 0.69, "2 eV": 8.1, "3 eV": 14, "5 eV": 6.1}, "colour_CIELAB": {"L*": 71, "a*": -7, "b*": -7, "C*": 10}, "sunlight_absorbed_by_an_opaque_piece_percent": 36, "daylight_through_a_10_nm_film_percent": 32, "absorption_of_a_small_sphere_in_water_um2_per_um3": {"400 to 700 nm": 14, "700 to 1350 nm": 14}, "mean_interband_ε2_from_800_to_2500_nm": 5.4}, "structure": {"cell": {"a": 6.046}, "sites": [["Mg", "4a", 0, 0, 0], ["Pd", "4c", 0.25, 0.25, 0.25], ["Cu", "4d", 0.75, 0.75, 0.75], ["Si", "4b", 0.5, 0.5, 0.5]], "relaxed_in": "r²SCAN", "starting_structure": "a calculated one from the Open Quantum Materials Database"}, "ground_state": {"method": "r²SCAN", "program": "dft", "energy_above_hull_meV_per_atom": 117, "magnetic_order": "none"}, "notes_on_the_results": {"notes": ["With the transitions between bands, the lowest plasmon lies at 1.73 eV, where the mean ε₁ rises through zero and ε₂, with the free electrons' part, is 2.7. With such a loss a zero counts only if its width is under a fifth of its energy, and this one's width is 0.14 eV, which depends on the assumed damping.", "Up to 8 eV, the mean ε₂ of the transitions between bands has local peaks of 17 at 2.5 eV and 7.5 at 7.0 eV. It is already over 1 at 0.3 eV, the lowest energy that is looked at, so no onset is given. But it falls under 1 higher up. Counting only energies below 5 eV, it stays there longest from 1.14 eV, and that stretch ends at 1.61 eV. It is over 1 at the plasmon, so no clear window, in which it would stay under 1, opens there.", "Between 0.5 and 5 eV, a small sphere of it in water absorbs with its most prominent peak at 1.63 eV, where its cross-section for each volume is 79 μm² per μm³ and ε is −3.7 + 2.2i. The sphere's plasmon needs ε₁ near −3.5 and a small ε₂."]}, "run_times": {"this_property": ["r²SCAN single point with independent-particle optics (4 atoms, 10×10×10 k-mesh, 49 bands, k·p interpolation between the k-points): 21 s on 4 vCPUs (AMD EPYC)."]}}